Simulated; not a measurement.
{"formula": "Rb3OF", "space_group": "C2/c", "property": "spin–orbit splittings at the band edges", "method": {"name": "r²SCAN with spin–orbit coupling", "program": "dft", "known_error": "In our tests on 11 semiconductors with no atom heavier than tellurium, r²SCAN's split-off energies were typically 5% under the measured ones (in Carrier and Wei, arXiv:cond-mat/0403409), while its gaps are usually too narrow, and its spin splittings have had only one test against measurement (Sakano et al., arXiv:1205.3005)."}, "notes": ["The bands, and so the gap, were made self-consistent with spin–orbit coupling, with no atom moved.", "The crystal has an inversion, which with time reversal keeps every level twofold, so no band's spins are split."], "caution": "The crystal's structure or ground state is in some doubt; see the notes after the results.", "structure": {"cell": {"a": 13.136, "b": 12.153, "c": 7.19, "beta": 97.46}, "sites": [["Rb", "8f", 0.1232, 0.0666, 0.1286], ["Rb", "8f", 0.1258, 0.2331, 0.5761], ["Rb", "8f", 0.1415, 0.4227, 0.1947], ["O", "8f", 0.2428, 0.4202, 0.5358], ["F", "4e", 0, 0.2522, 0.25], ["F", "4e", 0, 0.9049, 0.25]], "relaxed_in": "r²SCAN+rVV10", "starting_structure": "a calculated one from the Alexandria database"}, "values": {"r²SCAN_gap_without_the_coupling_eV": 0.76, "r²SCAN_gap_with_the_coupling_eV": 0.76, "valence_top_at": "Γ", "conduction_bottom_at": "Γ", "valence_spin_splitting_meV": 0, "valence_spin_splitting_coefficient_α_eV_Å": 0, "conduction_spin_splitting_meV": 0, "conduction_spin_splitting_coefficient_α_eV_Å": 0}, "ground_state": {"method": "r²SCAN+rVV10", "program": "dft", "energy_above_hull_meV_per_atom": 74, "magnetic_order": "none"}, "notes_on_the_results": {"notes": ["Without the coupling, neither edge is a threefold level that lies clear of the other bands, so no split-off energy is given.", "The remaining notes are on the crystal's structure and ground state.", "At its size, the gap in r²SCAN+rVV10 is typically 20 to 40% too narrow, by our tests, and can be under half the real one."]}, "run_times": {"this_property": ["r²SCAN single point (20 atoms, 24 k-points): 24 s on 4 vCPUs (Intel Xeon).", "r²SCAN single point (20 atoms, 75 k-points): 11 s on 16 vCPUs (Intel Xeon).", "r²SCAN single point with band energies, 2 runs (20 atoms, 48 k-points): 17 s (bands at 21 k-points) and 33 s (bands at 87 k-points) on 16 vCPUs (Intel Xeon).", "r²SCAN+SOC single point with band energies (20 atoms, 30 k-points, with a search for the band edges over many further k-points): 63 s on 16 vCPUs (Intel Xeon).", "Together these used 35 vCPU-minutes."]}}